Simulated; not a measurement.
{"formula": "Y2Sc3Ni2", "space_group": "C2/m", "property": "magnetic ground state among collinear orders", "method": {"name": "r²SCAN", "program": "dft", "known_error": "On metals with no moment on V to Ni or in an f shell in our tests, it told rightly whether a magnet has a net moment or is an antiferromagnet in 4 of 7, gave moments to 7 of 18 that have no magnetic order, and made weak magnets' moments several times too large. Its competing phases and elements may have used any of our builds. Put on one zero, their energies agreed within 0.13 meV per atom in nine of ten, but about one magnetic run in fifty ended in another state."}, "notes": ["The moments are spins alone, and a site's is that within a sphere whose radius is about 0.4 of its atom's shortest bond.", "A label such as Sc1 counts that element's sites, in the structure's order.", "r²SCAN can give a metal moments that are too large, or that the real one lacks, and can choose the wrong order."], "caution": "Some of these results are doubtful; see the notes after them.", "values": {"magnetic_order": "antiferromagnetic", "kind_of_order_is_decided_in_this_method": false, "net_moment_μB_per_formula_unit": 0.0, "site_moments_μB": {"Y": [0.14, -0.14, 0.04, -0.04], "Sc1": [0.08, -0.08], "Sc2": [0.11, -0.11, 0.05, -0.05], "Ni": [0.07, -0.07]}, "list_of_orders": [{"order": "parallel spins", "energy_meV_per_magnetic_atom": 0}, {"order": "another order", "energy_meV_per_magnetic_atom": 6.1}, {"order": "spins opposed in all of the Y–Y pairs at 4.82 Å and none of the Sc1–Sc1 pairs at 6.06 Å", "energy_meV_per_magnetic_atom": 9.2}]}, "structure": {"cell": {"a": 11.649, "b": 3.455, "c": 8.559, "beta": 115.63}, "sites": [["Y", "4i", 0.3399, 0, 0.1997], ["Sc", "2a", 0, 0, 0], ["Sc", "4i", 0.1202, 0, 0.4296], ["Ni", "4i", 0.3364, 0, 0.7621]], "relaxed_in": "r²SCAN", "starting_structure": "a calculated one from the Alexandria database"}, "ground_state": {"method": "r²SCAN", "program": "dft", "energy_above_hull_meV_per_atom": 39}, "notes_on_the_results": {"notes": ["By their coarse meshes of k-points, the list's energies can be several meV off.", "The magnetic order is undecided, since the lowest states are too close to rank with confidence. One of them has a net moment of 2.0 μB per formula unit, and the values are for another. Spins are parallel out to 2.81 Å, and opposed in all of the Sc2–Sc2 pairs at 3.23 Å and in none of the Sc1–Sc2 pairs at 3.32 Å.", "This is the lowest state found from 14 collinear starts. The list's distances and energies, per magnetic atom, are from rougher runs with fewer k-points, on the structure relaxed from parallel spins. The order that ends lowest has half of Sc1–Sc1 at 6.06 Å opposed. With the two compared states relaxed and with the full k-points, this state lies 0.3 meV per magnetic atom below parallel spins. The list leaves out the state without moments, which lies at +30. The atoms that count as magnetic here are half of the Y, 2/3 of the Sc and half of the Ni.", "In its magnetic order, a distortion shifts atoms by up to 0.05 Å, which is averaged out in the structure that is given."]}}